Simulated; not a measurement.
{"property": "formation energy and charge levels of a defect in a 2D semiconductor or insulator", "host": "monolayer InSe (GaSe type)", "formula": "InSe", "defect": "an adatom of P", "symbol": "P_ad", "series": ["Adatoms on monolayer InSe, with what is put in changing", "Monolayers with P as an adatom, with the host changing"], "method": "Plane-wave PAW DFT in our DFT code, on a free-standing monolayer that repeats only in its plane, with no symmetry and no vibrations. r²SCAN+rVV10 made 117 rough relaxations in a cell of 36 sites at one k-point, from different sites, remade bonds, random moves and net spins, and from the lowest neutral shapes among 120 relaxations in a learned potential. The search had no starts from the learned potential PET-MAD. In 3,051 other cases its starts gave a neutral form over 0.1 eV (4% of a typical gap) below the other first starts' in 1.0%, and such a form of another defect in 2.4%. That test covered only neutral states. r²SCAN+rVV10 relaxed the lowest few at each charge in the main cell of 144 sites at Γ, and HSE06, which has no dispersion here, relaxed the lowest few of those, and each charge's shape at the next. r²SCAN+rVV10 also tried HSE06's lowest. rev-vdW-DF2 relaxed only r²SCAN+rVV10's lowest, or failing that HSE06's. Each of these three functionals has its own lattice, which is held. Forces were brought under 0.025 eV/Å. The charges from −2 to +2 were tried. The screened hybrid is a single point on HSE06's structure. It is r²SCAN with a share of exact exchange that follows the sheet's calculated screening, from 14% at short range to 100% at long range. Spin–orbit coupling is only in the values that name it, which are single points with any moment along the normal. Each listed charge's lowest state in the main cell was tested by our DFT code's search for lower electronic states. A charged cell is corrected to a lone defect by our own form of the dielectric-slab correction (after Komsa and others, Phys. Rev. X 4, 031044), with r²SCAN+rVV10's static polarisabilities and the far atoms' potentials.", "lab_check_and_known_error": "This kind missed its lab check for levels, sites and ionisation energies, and passed it for the type of doping. The levels were measured by tunnelling in Mo and W dichalcogenides on substrates, while these sheets are free, and are themselves uncertain by 0.1 to 0.35 eV. With spin–orbit shifts added, HSE06's one-electron levels missed 21 measured depths by 0.30 eV on average (14% of the gap, against a mark of 10%), mostly by being shallower, and ordered 87% of clearly different pairs rightly. Its charge transition levels missed 12 by 0.29 eV (15%), the screened hybrid's by 0.27 (14%), and both ordered only 55% rightly. HSE06 had the measured type of doping in 24 of 26 cases, and the site, shape or spin in 10 of 14, some of them measured on thicker crystals, and two hosts' ionisation energies missed by 3% on average. Before doubtful measurements were set aside those were 25 of 29, 10 of 15 and, for three hosts, 6%. No formation energy was checked against a measurement. In r²SCAN+rVV10, and mostly in Mo and W dichalcogenides, a cell about twice as large moved formation energies and levels by 0.02 eV on average (under 1% of the mean energy or gap), though a shallow carrier's can move by 0.2. In that functional VASP repeated 49 formation energies to 0.02 eV on average (0.7% of their mean size), and 99 levels to under 0.01 eV (0.3% of the gap). In 59 cases from across this kind, a search with three times the starts found an HSE06 state that was over 0.1 eV lower (4% of a typical gap) at 10 of 195 charges, by up to 0.85 eV, though at none in a Mo or W dichalcogenide.", "definitions": "A defect counts as named while its guests stay near their sites and no other atom leaves its own by most of a bond. Other defects of the same atoms, such as swaps, weren't searched in full. Charge transition levels are thermodynamic, between the lowest shapes and spins found at each charge, and include the weakly screened energy of charging a sheet in vacuum. Of the band gaps, only the screened hybrid's and G₀W₀'s have that energy too, so a level just beyond another method's edge (a negative depth) can be inside a free sheet's gap. The screened hybrid's depths can be a few tenths of an eV too large, as its gap is mostly wider than G₀W₀'s and lacks spin–orbit coupling. A substrate or a dielectric would narrow the gap, and make donors and acceptors shallower. A carrier spreads over the cell if its mean weight on the outer half of the atoms is over 60% of that on all. A charge that is only such a carrier isn't counted, and a method that doesn't hold a charge has no value for its levels. A defect that is positive at mid-gap acts as a donor, and one that is negative as an acceptor, while a neutral one may still be a deep trap. There two charges are given where a level lies within 0.1 eV, and a neutral defect's spread carrier counts as given up. The screening length is 2π times the in-plane polarisability. One-electron levels are Kohn–Sham eigenvalues above that method's valence band, aligned by the far atoms with no charge correction. They're among the ten bands on either side of the last filled one, less those that spread over the cell. Without spin or spin–orbit coupling each holds two electrons. HSE06's solid reservoirs have r²SCAN+rVV10's cells, which are scaled to its own minimum unless they hold layers, chains or molecules. In a limit that is rich in one of the host's elements, the monolayer sets the other's, and no further compound is considered. A method in which the monolayer is unstable against its elements has no such limits. Heights count from the bent sheet, and nearest atoms are in Å from the defect's middle, with z along the normal. Moments are Hirshfeld's. A small v is a vacancy.", "notes": ["In HSE06 and r²SCAN+rVV10 neutral P_ad is metastable, since the same atoms are lower as another defect, which is described at the end. No barrier between them was calculated, and no other neutral value is of that form.", "P_ad(0) is counted, in r²SCAN+rVV10 and the runs that start from it, with another shape. There: One Se lies 1.05 Å outwards and 1.06 Å sideways from a site of Se, with 1 P at 2.19 Å and 1 In at 2.63 Å. From it, that site's other neighbours are 2 In at 3.77 Å. One P lies 0.58 Å outwards and 1.07 Å sideways from a site of Se, with 1 Se at 2.19 Å and 2 In at 2.62 Å.", "At the charge -2, r²SCAN+rVV10 didn't hold a further electron at the defect.", "In the screened hybrid the charge +2 isn't listed as stable, since it's the lowest only at Fermi levels where the perfect sheet itself traps carriers, or within 0.05 eV of those."], "host_values": {"lattice_constants_Å": {"HSE06": [4.039], "r²SCAN+rVV10": [4.007], "rev-vdW-DF2": [4.049]}, "bonds_in_HSE06_Å": {"In–Se": [2.65], "In–In": [2.8]}, "band_gap_eV": {"HSE06": 2.27, "screened hybrid": 3.18, "r²SCAN+rVV10": 2.07, "rev-vdW-DF2": 1.46, "r²SCAN+rVV10 with spin–orbit coupling": 2.05, "G₀W₀ from r²SCAN, on HSE06's structure": 3.02}, "valence_band_from_the_vacuum_eV": {"HSE06": -6.43, "screened hybrid": -6.95, "r²SCAN+rVV10": -6.27, "rev-vdW-DF2": -6.16, "r²SCAN+rVV10 with spin–orbit coupling": -6.24}, "static_screening_length_in_r²SCAN+rVV10_Å": 40.1, "carriers_trapped_by_the_perfect_sheet": {"about": "In the same cells and methods, the sheet with no defect was searched for a pair of holes or of electrons that traps itself, from joined atoms and broken bonds, and in HSE06 for a single carrier, from a few distortions. A positive depth means that they are lower trapped than in the band, and a negative one that the state is metastable. No barrier to trapping was calculated, and none of this was checked against a measurement.", "states": [{"carriers": "a hole", "structure_in_HSE06": "No bond is made or broken. The largest moment is 0.09 μB, on Se.", "transition": "(+1/0)", "above_the_valence_band_eV": {"HSE06": -0.24, "screened hybrid": 0.2}}, {"carriers": "two holes", "structure_in_HSE06": "One In lies 1.09 Å outwards from a site of In, with 3 Se at 2.52 Å. One In lies 1.09 Å outwards from a site of In, with 3 Se at 2.52 Å. Those two sites are 2.80 Å apart, one above the other.", "transition": "(+2/0)", "above_the_valence_band_eV": {"HSE06": -0.41, "screened hybrid": -0.05, "r²SCAN+rVV10": -0.74}}]}, "formation_energy_eV_per_formula_unit": {"HSE06": -1.29, "r²SCAN+rVV10": -1.2, "rev-vdW-DF2": -0.89}}, "formation_energy_when_neutral_eV": {"caution": "Some of these results are doubtful; see the notes after them.", "from black P": {"HSE06": 2.51, "r²SCAN+rVV10": 2.55, "rev-vdW-DF2": 2.3}, "notes_on_the_results": {"caution": ["At the charge 0, r²SCAN+rVV10 has another shape or spin than HSE06, and rev-vdW-DF2 starts from that. At the charge 0 the same atoms were 0.7 eV lower as another defect, in HSE06, which isn't counted."]}}, "energy_released_as_the_free_neutral_atom_joins_the_sheet_eV": {"HSE06": 0.83, "r²SCAN+rVV10": 0.99, "rev-vdW-DF2": 1.34}, "charge_with_the_Fermi_level_at_mid_gap": {"HSE06": "0", "screened hybrid": "0", "r²SCAN+rVV10": "0", "rev-vdW-DF2": "0"}, "charges_stable_within_the_gap": {"HSE06": [1, 0, -1], "screened hybrid": [1, 0, -1]}, "charge_transition_levels": [{"transition": "(+2/+1)", "caution": "Some of these results are doubtful; see the notes after them.", "from_the_vacuum_eV": {"HSE06": -6.73, "screened hybrid": -6.89, "r²SCAN+rVV10": -6.77, "rev-vdW-DF2": -6.56, "r²SCAN+rVV10 with spin–orbit coupling": -6.76}, "above_the_valence_band_eV": {"HSE06": -0.29, "screened hybrid": 0.05, "r²SCAN+rVV10": -0.5, "rev-vdW-DF2": -0.4, "r²SCAN+rVV10 with spin–orbit coupling": -0.52}, "below_the_conduction_band_eV": {"HSE06": 2.56, "screened hybrid": 3.13, "r²SCAN+rVV10": 2.57, "rev-vdW-DF2": 1.86, "r²SCAN+rVV10 with spin–orbit coupling": 2.57}, "notes_on_the_results": {"caution": ["In HSE06 and the screened hybrid the perfect sheet's own level for trapped holes is deeper than this one or within 0.2 eV of it, so in this step the defect holds them little better, if at all. At the charge +1 the same atoms were 0.2 eV lower as another defect, in r²SCAN+rVV10's rough search, which isn't counted."]}}, {"transition": "(+1/0)", "caution": "Some of these results are doubtful; see the notes after them.", "from_the_vacuum_eV": {"HSE06": -5.81, "screened hybrid": -5.88, "r²SCAN+rVV10": -5.84, "rev-vdW-DF2": -6.08, "r²SCAN+rVV10 with spin–orbit coupling": -5.85}, "above_the_valence_band_eV": {"HSE06": 0.62, "screened hybrid": 1.07, "r²SCAN+rVV10": 0.43, "rev-vdW-DF2": 0.08, "r²SCAN+rVV10 with spin–orbit coupling": 0.39}, "below_the_conduction_band_eV": {"HSE06": 1.65, "screened hybrid": 2.11, "r²SCAN+rVV10": 1.64, "rev-vdW-DF2": 1.38, "r²SCAN+rVV10 with spin–orbit coupling": 1.65}, "notes_on_the_results": {"caution": ["At the charge 0, r²SCAN+rVV10 has another shape or spin than HSE06, and rev-vdW-DF2 starts from that. At the charge +1 the same atoms were 0.2 eV lower as another defect, in r²SCAN+rVV10's rough search, which isn't counted. At the charge 0 the same atoms were 0.7 eV lower as another defect, in HSE06, which isn't counted."]}}, {"transition": "(0/-1)", "caution": "Some of these results are doubtful; see the notes after them.", "from_the_vacuum_eV": {"HSE06": -5.14, "screened hybrid": -5.17, "r²SCAN+rVV10": -5.09, "rev-vdW-DF2": -5.16, "r²SCAN+rVV10 with spin–orbit coupling": -5.09}, "above_the_valence_band_eV": {"HSE06": 1.29, "screened hybrid": 1.78, "r²SCAN+rVV10": 1.18, "rev-vdW-DF2": 1.0, "r²SCAN+rVV10 with spin–orbit coupling": 1.15}, "below_the_conduction_band_eV": {"HSE06": 0.98, "screened hybrid": 1.4, "r²SCAN+rVV10": 0.89, "rev-vdW-DF2": 0.46, "r²SCAN+rVV10 with spin–orbit coupling": 0.9}, "notes_on_the_results": {"caution": ["At the charge 0, r²SCAN+rVV10 has another shape or spin than HSE06, and rev-vdW-DF2 starts from that. At the charge 0 the same atoms were 0.7 eV lower as another defect, in HSE06, which isn't counted. At the charge -1 the same atoms were 0.7 eV lower as another defect, in r²SCAN+rVV10's rough search, which isn't counted."]}}], "agreement_of_the_methods": "HSE06, r²SCAN+rVV10 and rev-vdW-DF2 agree on the sign of the formation energy from the elements, and span 0.25 eV, or 10% of the largest. HSE06, screened hybrid, r²SCAN+rVV10 and rev-vdW-DF2 agree on its charge at mid-gap. From the vacuum, the 4 functionals' (+2/+1) levels span 0.33 eV, or 15% of HSE06's gap. From the vacuum, the 4 functionals' (+1/0) levels span 0.27 eV, or 12% of HSE06's gap. From the vacuum, the 4 functionals' (0/-1) levels span 0.08 eV, or 4% of HSE06's gap.", "states": [{"charge": 2, "method": "HSE06", "net_spin_μB": 1, "structure": "One P lies 1.37 Å beyond the sheet's outer plane of atoms, bridging two atoms, with 2 Se at 2.29 Å. The sheet bends by 0.2 Å across the cell.", "largest_moments_μB": ["P 0.70", "Se 0.06", "Se 0.06"], "Bader_charges_e": ["P +0.45"], "one_electron_levels_in_the_gap_eV": {"HSE06": ["1.72: up, empty, 42% on In, 35% on Se, 22% on P", "2.06: up, empty, 54% on In, 30% on Se, 16% on P", "1.18: down, empty, 58% on P, 23% on Se, 19% on In", "1.85: down, empty, 43% on In, 35% on Se, 21% on P", "2.13: down, empty, 56% on In, 30% on Se, 14% on P"], "r²SCAN+rVV10 with spin–orbit coupling": ["0.77: empty", "1.28: empty", "1.44: empty", "1.67: empty", "1.74: empty"]}, "charge_correction_eV": 2.75, "nearest_atoms": ["P 0.00 0.00 3.87", "Se -1.77 0.04 2.41", "Se 1.76 0.04 2.40", "In -0.01 1.56 0.95", "Se 0.00 -3.53 2.62", "Se -0.01 3.59 2.57"]}, {"charge": 1, "method": "HSE06", "net_spin_μB": 2, "structure": "One P lies 1.92 Å beyond the sheet's outer plane of atoms, in line with a site of Se along the normal, with 1 Se at 2.23 Å.", "largest_moments_μB": ["P 1.65", "Se 0.14"], "Bader_charges_e": ["P +0.29"], "one_electron_levels_in_the_gap_eV": {"HSE06": ["1.88 (×2): down, empty, 70% on P, 15% on In, 15% on Se"], "r²SCAN+rVV10 with spin–orbit coupling": ["1.43 (×2): empty"]}, "charge_correction_eV": 0.71, "nearest_atoms": ["P 0.00 0.00 4.50", "Se -0.02 -0.01 2.27", "In 2.24 1.30 1.28", "In -0.02 -2.62 1.28", "In -2.28 1.30 1.28"], "next_states_found": [{"higher_by_eV": {"HSE06": 0.24}, "net_spin_μB": 0, "structure": "One P lies 1.37 Å beyond the sheet's outer plane of atoms, bridging two atoms, with 2 Se at 2.34 Å."}, {"higher_by_eV": {"HSE06": 0.45}, "net_spin_μB": 2, "structure": "One P lies 1.19 Å beyond the sheet's outer plane of atoms, with 1 Se at 2.18 Å and 1 In at 2.76 Å. Of the host's atoms, these have drawn apart: In–Se from 2.65 to 3.58 Å."}]}, {"charge": 0, "method": "HSE06", "net_spin_μB": 1, "structure": "One Se lies 0.48 Å outwards and 1.00 Å sideways from a site of Se, with 1 P at 2.24 Å and 2 In at 2.69 Å. From it, that site's other neighbours are 1 In at 3.79 Å. One P lies 1.07 Å outwards and 1.15 Å sideways from a site of Se, with 1 Se at 2.24 Å and 1 In at 2.52 Å. The sheet bends by 0.1 Å across the cell.", "largest_moments_μB": ["P 0.74", "Se 0.07"], "Bader_charges_e": ["Se -0.58", "P -0.07"], "one_electron_levels_in_the_gap_eV": {"HSE06": ["0.05: up, filled, 47% on Se, 30% on In, 23% on P", "0.14: up, filled, 47% on P, 36% on Se, 17% on In", "0.17: down, filled, 39% on Se, 33% on P, 28% on In", "2.23: down, empty, 57% on P, 22% on Se, 20% on In"], "r²SCAN+rVV10 with spin–orbit coupling": ["0.01 (×2): filled", "0.15 (×2): filled", "0.24: filled", "0.85: empty"]}, "nearest_atoms": ["Se 0.93 -0.54 3.25", "P -0.93 0.54 3.86", "In -2.06 1.19 1.70", "In 2.24 1.08 1.55", "In 0.18 -2.48 1.55", "Se 2.23 -3.71 2.70", "Se 4.32 -0.08 2.70", "Se -2.09 3.65 2.74", "Se -4.21 -0.02 2.73", "Se 2.07 3.43 2.75", "Se -1.94 -3.51 2.75"], "next_states_found": [{"higher_by_eV": {"HSE06": 0.01}, "net_spin_μB": 1, "structure": "One Se lies 1.05 Å outwards and 1.06 Å sideways from a site of Se, with 1 P at 2.18 Å and 1 In at 2.64 Å. From it, that site's other neighbours are 2 In at 3.75 and 3.80 Å. One P lies 0.57 Å outwards and 1.07 Å sideways from a site of Se, with 1 Se at 2.18 Å and 2 In at 2.62 Å."}, {"higher_by_eV": {"HSE06": 0.83}, "net_spin_μB": 1, "structure": "One P lies 2.02 Å beyond the sheet's outer plane of atoms, leaning from its nearest atom, with 1 Se at 2.21 Å."}]}, {"charge": -1, "method": "HSE06", "net_spin_μB": 0, "structure": "One Se lies 1.17 Å outwards and 1.12 Å sideways from a site of Se, with 1 P at 2.24 Å and 1 In at 2.55 Å. From it, that site's other neighbours are 2 In at 3.84 Å. One P lies 0.48 Å outwards and 1.00 Å sideways from a site of Se, with 1 Se at 2.24 Å and 2 In at 2.52 Å. The sheet bends by 0.2 Å across the cell.", "Bader_charges_e": ["Se -0.54", "P -0.36"], "one_electron_levels_in_the_gap_eV": {"HSE06": ["0.05: filled, 66% on Se, 34% on In", "0.09 (×2): filled, 66% on Se, 34% on In", "0.67: filled, 37% on P, 34% on Se, 30% on In", "0.75: filled, 65% on Se, 20% on In, 15% on P"], "r²SCAN+rVV10 with spin–orbit coupling": ["0.05 (×2): filled", "0.09 (×4): filled", "0.69 (×2): filled", "0.88 (×2): filled"]}, "charge_correction_eV": 0.7, "nearest_atoms": ["Se 0.00 -1.06 4.06", "P 0.00 1.06 3.34", "In -1.93 1.31 1.73", "In 1.92 1.31 1.73", "In 0.00 -2.41 1.89", "Se -2.10 3.80 2.74", "Se 2.09 3.80 2.74", "Se 2.16 -3.69 2.79", "Se -2.16 -3.69 2.80", "Se 4.04 0.05 2.82", "Se -4.04 0.05 2.82"]}], "lowest_neutral_shapes_of_the_search": [{"method": "r²SCAN+rVV10, roughly, in the small cell", "above_the_lowest_eV": 0.0, "net_spin_μB": 1, "structure": "One Se lies 0.85 Å outwards and 1.15 Å sideways from a site of Se, with 1 P at 2.22 Å and 1 In at 2.61 Å. From it, that site's other neighbours are 2 In at 3.29 and 3.97 Å. One P lies 0.52 Å outwards and 1.07 Å sideways from a site of Se, with 1 Se at 2.22 Å and 2 In at 2.54 and 2.64 Å."}, {"method": "r²SCAN+rVV10, roughly, in the small cell", "above_the_lowest_eV": 0.05, "net_spin_μB": 1, "structure": "One Se lies 0.49 Å outwards and 0.97 Å sideways from a site of Se, with 1 P at 2.28 Å and 2 In at 2.64 and 2.69 Å. From it, that site's other neighbours are 1 In at 3.78 Å. One P lies 0.81 Å outwards and 1.32 Å sideways from a site of Se, with 1 Se at 2.28 Å and 1 In at 2.49 Å."}, {"method": "r²SCAN+rVV10, roughly, in the small cell", "above_the_lowest_eV": 0.66, "net_spin_μB": 1, "structure": "One P lies 2.00 Å beyond the sheet's outer plane of atoms, leaning from its nearest atom, with 1 Se at 2.21 Å."}, {"method": "r²SCAN+rVV10, roughly, in the small cell", "above_the_lowest_eV": 0.7, "net_spin_μB": 3, "structure": "One P lies 2.82 Å beyond the sheet's outer plane of atoms, with 3 Se at 3.58 (×2) and 3.78 Å. No covalent bond's length joins the P to the sheet."}], "the_same_neutral_atoms_as_another_defect": {"lower_by_eV": {"HSE06": 0.72, "r²SCAN+rVV10": 0.72}, "method": "HSE06", "net_spin_μB": 1, "structure": "One Se lies 1.86 Å outwards and 0.23 Å sideways from a site of Se, with 1 P at 2.16 Å. From it, that site's other neighbours are 3 In at 3.79 and 4.01 (×2) Å. One P lies 0.29 Å inwards from a site of Se, with 1 Se at 2.16 Å and 3 In at 2.58 (×2) and 2.61 Å."}, "run_times": ["r²SCAN+rVV10 single point in our DFT code (36 atoms): 12 s on 4 vCPUs (AMD EPYC).", "r²SCAN+rVV10 rough relaxations of the search, up to eight in turn, in our DFT code, 21 runs (37 atoms): 76 to 3,435 s each on 4 vCPUs (AMD EPYC 9755).", "relaxations with a learned potential, and not DFT (37 atoms): 3 s on one shared H100.", "r²SCAN+rVV10 single point in our DFT code, 6 runs (144 to 145 atoms): 79 to 381 s each on 16 vCPUs (AMD EPYC, AMD EPYC 9755).", "r²SCAN+rVV10 relaxation in our DFT code, 9 runs (145 atoms): 368 to 1,957 s each on 16 vCPUs (AMD EPYC 9755, Intel Xeon 6975P-C, Intel Xeon Platinum 8259CL).", "HSE06 single point in our DFT code (144 atoms): 15 s on one H200.", "HSE06 relaxation in our DFT code, 15 runs (145 atoms): 16 to 83 s each on one H100.", "r²SCAN+rVV10 relaxation in our DFT code, in which at least one calculation stopped for want of memory (145 atoms): 1,056 s on 16 vCPUs (AMD EPYC 9755).", "r²SCAN+rVV10 relaxation in our DFT code (145 atoms): 25 s on one H100.", "r²SCAN+rVV10 search for a lower electronic state in our DFT code, 7 runs (145 atoms): 517 to 982 s each on 16 vCPUs (AMD EPYC 9755, Intel Xeon 6975P-C).", "HSE06 search for a lower electronic state in our DFT code, 7 runs (145 atoms): 48 to 73 s each on one H100.", "screened hybrid single point in our DFT code (144 atoms): 53 s on one H200.", "screened hybrid single point with a search for a lower electronic state in our DFT code, 4 runs (145 atoms): 81 to 167 s each on one H100.", "rev-vdW-DF2 single point in our DFT code (144 atoms): 48 s on 16 vCPUs (AMD EPYC).", "rev-vdW-DF2 relaxation with a search for a lower electronic state in our DFT code, 4 runs (145 atoms): 235 to 645 s each on 16 vCPUs (AMD EPYC 9755).", "r²SCAN+rVV10 spin–orbit single point in our DFT code (144 atoms): 18 s on one H200.", "r²SCAN+rVV10 spin–orbit single point with a search for a lower electronic state in our DFT code, 4 runs (145 atoms): 21 to 120 s each on one H100."]}